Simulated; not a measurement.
{"formula": "ZnInCrS4", "space_group": "Imma", "property": "surface energy and band edges", "of": {"face": "(1 1 0)", "termination": "half a plane of Zn, with S at 1.17 Å beneath it as cut"}, "method": {"name": "r²SCAN on a slab, with HSE06 for the band edges that are marked so", "program": "dft", "known_error": "Magnets with a gap are untested, and on ten faces of other crystals ionisation energies were on average 0.8 eV too low in r²SCAN and 0.4 eV off in HSE06, and up to 1.7 and 1.1 too low."}, "notes": ["The slab was started in the crystal's magnetic order, and no other was tried at the face.", "The band edges are the crystal's own, and leave out the face's states in the gap.", "The moments are sizes, for each element's outermost atoms, however deep those lie. Each is within a sphere whose radius is about 0.4 of its atom's shortest bond, so a change in that bond at the face changes the value by that alone.", "The cut leaves half of one plane on each side, and a face that ends in a whole plane can have very different values.", "The slab's atoms weren't shaken in DFT, so any distortion that orders the orbitals at the face may have been missed. In our tests with a U on six faces whose ions have a choice of orbitals, shaking lowered two surface energies, by 12 and 23%.", "The slab is bare and stoichiometric. A learned potential (PET-OMat) chose its cut and starting positions, from which r²SCAN relaxed it, with its middle held. A reconstruction may have been missed.", "The remaining notes are on the crystal's structure and ground state.", "r²SCAN can choose the wrong magnetic order, or give one to a crystal that really has none."], "caution": "Some of these results are doubtful; see the notes after them.", "structure": {"cell": {"a": 7.253, "b": 7.317, "c": 10.391}, "sites": [["Zn", "4e", 0, 0.25, 0.6232], ["In", "4a", 0, 0, 0], ["Cr", "4c", 0.25, 0.25, 0.25], ["S", "8h", 0, 0.0231, 0.2511], ["S", "8i", 0.2478, 0.25, 0.0164]], "relaxed_in": "r²SCAN", "starting_structure": "a calculated one from the Alexandria database", "slab": {"atoms": 84, "thickness_A": 15.5, "surface_cell": {"a": 10.3, "b": 10.39, "gamma": 90.0}}}, "values": {"surface_energy_J_per_m2": 0.57, "ionisation_energy_eV": 6.14, "electron_affinity_eV": 4.59, "ionisation_energy_hse06_eV": 6.58, "electron_affinity_hse06_eV": 4.22, "gap_at_face_eV": 1.43, "filled_surface_states_above_valence_top_eV": 0.12, "tensile_surface_stress_averaged_over_directions_N_per_m": 0.6, "outer_atoms_move_out_from_slab_middle_A": {"Zn": -1.35}, "moment_within_spheres_of_topmost_atoms_μB": {"Cr": 2.7}, "their_moment_within_spheres_in_the_crystal_μB": {"Cr": 2.78}}, "ground_state": {"method": "r²SCAN", "program": "dft", "energy_above_hull_meV_per_atom": 28, "magnetic_order": "antiferromagnetic"}, "notes_on_the_results": {"notes": ["Relaxing forms new Zn–S bonds of 2.53 Å in place of severed ones.", "It moves Zn atoms by up to 1.7 Å, so the values are of a face that has rearranged, and may no longer end as it was cut.", "The surface stress isn't converged with thickness: a thinner slab gives 1.0 N/m.", "The cut breaks 3.7 Cr–S (2.46 Å), 3.7 In–S (2.57 Å) and 3.7 Zn–S (2.33 to 2.39 Å) bonds per nm², for the two new faces together.", "The remaining notes are on the crystal's structure and ground state.", "Without a U, the gap in r²SCAN of a compound with moments on an open d shell can be several times too narrow."]}, "run_times": {"this_property": ["The learned potential PET-OMat, first guess at the structure, which DFT may not use (28 atoms): 6 s on 4 vCPUs (AMD EPYC).", "The learned potential PET-OMat, screening and relaxations of candidate slabs, 4 runs: from 56 s (at most 96 atoms, 1 face) to 3.2 min (at most 200 atoms, 5 faces) on 16 vCPUs, summing to 7.8 min.", "r²SCAN relaxation in a fixed cell, 7 runs (spin-polarised, cell with vacuum): from 83 s (56 atoms, 6 k-points, 7 steps) to 11 min (168 atoms, 4 k-points, 5 steps) on 16 vCPUs (Intel Xeon), summing to 30 min.", "r²SCAN single point, 14 runs (spin-polarised): from 12 s (28 atoms, 30 k-points) to 7.7 min (84 atoms, 40 k-points, cell with vacuum) on 16 vCPUs (Intel Xeon), summing to 44 min.", "r²SCAN single point (28 atoms, 20 k-points, spin-polarised): 34 s on 4 vCPUs (Intel Xeon).", "r²SCAN single point with band energies, 2 runs (bands at 14 k-points, spin-polarised, cell with vacuum): 6.5 min (84 atoms, 4 k-points) and 25 min (168 atoms, 6 k-points) on 16 vCPUs (Intel Xeon).", "r²SCAN single point with band energies (28 atoms, 18 k-points, bands at 1 k-point, spin-polarised): 28 s on 4 vCPUs (Intel Xeon).", "HSE06 single point with band energies (28 atoms, 18 k-points, bands at 2 k-points, spin-polarised): 72 s on 16 vCPUs (Intel Xeon).", "HSE06 single point with band energies (28 atoms, 18 k-points, bands at 1 k-point, spin-polarised): 66 s on 16 vCPUs (AMD EPYC).", "HSE06 single point (112 atoms, 4 k-points, spin-polarised, cell with vacuum): 23 min on 32 vCPUs (Intel Xeon).", "HSE06 single point, 2 runs (56 atoms, spin-polarised, cell with vacuum): 7.2 min (4 k-points) and 17 min (6 k-points) on 16 vCPUs (Intel Xeon).", "Together these used 49 vCPU-hours.", "These runs were for 4 cuts of its faces together."]}}